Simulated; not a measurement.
{"formula": "K3CeY2Se6", "space_group": "C2/m", "property": "magnetic ordering temperature, exchange couplings and magnons", "method": {"name": "r²SCAN+rVV10 fit to collinear orders' energies, with a classical Monte Carlo", "program": "The DFT code and UppASD 6.0.2", "known_error": "Our tests had too few crystals with such spins to give its error."}, "notes": ["These values belong to the calculated collinear order, which may well not be the real one, and another order would have others.", "The couplings are from the energies of collinear orders, with the relaxed crystal held. 10 runs were made, in cells of up to 24 atoms. The k-meshes have 30 to 32 points.", "The Curie–Weiss temperature is much rougher than an ordering temperature, and can have the wrong sign where couplings compete.", "With the same couplings, quantum spins S would have mean-field and Curie–Weiss temperatures (S + 1)/S times as large as these classical ones.", "The remaining notes are on the crystal's structure and ground state.", "r²SCAN leaves the 4f electron of trivalent Ce at the Fermi level, which can make an insulator a metal. A partly filled 4f shell has several states in r²SCAN, and a calculation can end in one that is up to 0.1 eV per atom above the lowest.", "r²SCAN+rVV10 can choose the wrong magnetic order, or give one to a crystal that really has none."], "caution": "Some of these results are doubtful; see the notes after them.", "structure": {"cell": {"a": 7.346, "b": 12.726, "c": 7.938, "beta": 107.99}, "sites": [["K", "2a", 0, 0, 0], ["K", "4g", 0, 0.3353, 0], ["Ce", "2d", 0, 0.5, 0.5], ["Y", "4h", 0, 0.1669, 0.5], ["Se", "4i", 0.2273, 0, 0.7095], ["Se", "8j", 0.2413, 0.3288, 0.7099]], "relaxed_in": "r²SCAN+rVV10", "starting_structure": "a calculated one from the Alexandria database"}, "values": {"curie_temperature_K": null}, "ground_state": {"method": "r²SCAN+rVV10", "program": "dft", "energy_above_hull_meV_per_atom": 4, "magnetic_order": "ferromagnetic", "kind_of_order_is_decided_in_this_method": false}, "notes_on_the_results": {"notes": ["Those differ slightly, which adds to the error of any difference between the runs, and can by itself fail a check.", "Because of the f moments of Ce, none of the figures below is given as a value.", "They are fitted to E = −Σ J e·e over pairs of unit vectors, so a positive J favours parallel spins. There are 4 couplings, out to 9.0 Å, which take in those of longer bonds. The fit misses the energies by 0.00 meV per spin, where those energies span 0.21 meV per spin. The spins are Ce 1.0 μB, by the orders' net moments. Spin–orbit coupling is left out, and the functional describes the f moments of Ce badly, so what follows may be far from the truth.", "The chief couplings in meV, each with the first atom's number of such neighbours: Ce–Ce +0.05 (6 at 7.35 Å), 0.00 (2 at 7.94 Å), 0.00 (2 at 9.00 Å).", "All of one atom's couplings add up to: Ce +0.31 meV.", "In the model this order is stable against every small turn, so no spiral, canting or other order lies lower.", "In a classical Monte Carlo (UppASD) it orders at 0.69 K, against 1.2 K in mean field. The Curie–Weiss temperature is +1.2 K for these classical spins.", "Magnons, by UppASD's linear spin-wave theory without anisotropy: their band is 0.95 meV wide, and the stiffness D of ħω = Dq² is 2.3 meV Å², the geometric mean of three principal values that run from 0.19 to 8.3. That is an exchange stiffness A of 0.00 pJ/m.", "The remaining notes are on the crystal's structure and ground state.", "The magnetic order is undecided, since the lowest states are too close to rank with confidence. The spins lie 7.3 Å or more apart and hardly couple, so they would be paramagnetic at all but the lowest temperatures.", "Beside the open 4f shell of trivalent Ce, the gap in r²SCAN+rVV10 usually opens at the 4f levels, and one of this size was typically a third of HSE06's in our tests."]}, "run_times": {"this_property": ["r²SCAN+rVV10 single point, 6 runs (24 atoms, spin-polarised): from 38 s (32 k-points) to 90 s (30 k-points) on 16 vCPUs, summing to 5.8 min.", "r²SCAN+rVV10 single point, 4 runs (24 atoms, 32 k-points, spin-polarised): 14 to 51 s each on 16 vCPUs, summing to 2.2 min.", "UppASD, classical Heisenberg Monte Carlo temperature scan with the model's ground state and spin waves (1 spin and 5 couplings per cell, supercells of some thousands of spins): 19 s on 16 vCPUs (Intel Xeon).", "Together these used 2.2 vCPU-hours."]}}